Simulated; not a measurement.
{"formula": "Sr6SeS5", "space_group": "C2/m", "property": "point defect", "of": {"defect": "interstitial Se"}, "method": {"name": "r²SCAN+rVV10 supercell at one k-point, searched from several starting structures in PBEsol, corrected for its size, and set against HSE06's band edges", "program": "VASP 6.6.1, with our DFT code for the band edges and the permittivity, and pydefect 0.10.1 for the correction"}, "notes": ["Charges from +2 to −2 were calculated, in a supercell of 48 atoms whose images lie 11.3 Å apart. There, at one mean-value k-point, away from Γ, VASP relaxed 46 defect structures with PBEsol, and then, with r²SCAN+rVV10, the best at each charge that the defect held. A relaxation stops, often at its first step in the second functional, once it is predicted to gain under 4 meV more in the first or 8 meV in the second, and that gain is counted. One that runs out of steps may have up to 50 meV left. The size correction (after Kumagai and Oba) uses a static permittivity of 10.3.", "The remaining notes are on the crystal's structure and ground state.", "The gap in r²SCAN+rVV10 is typically 20 to 30% too narrow, by our tests."], "values": {"host_band_gap_eV": 3.35, "stable_charges": [2, 1, 0, -2], "transition_levels": [{"charges": "+2/+1", "above_valence_band_eV": 0.05, "below_conduction_band_eV": 3.31}, {"charges": "+1/0", "above_valence_band_eV": 0.4, "below_conduction_band_eV": 2.96}, {"charges": "0/-2", "above_valence_band_eV": 3.26, "below_conduction_band_eV": 0.1}], "formation_energy_with_fermi_level_at_valence_band_top_eV": {"+2": 1.18, "+1": 1.22, "0": 1.62, "-2": 8.14}, "formation_energy_with_fermi_level_in_mid_gap_eV": 1.62, "growth_for_these_energies": {"favours_the_defect": "most", "chemical_potentials_from_elements_at_0_K_eV": {"Se": 0.0}, "in_equilibrium_with": ["elemental Se"]}, "opposite_growth": {"chemical_potentials_from_elements_at_0_K_eV": {"Se": -4.78}, "in_equilibrium_with": ["elemental Sr", "solid SrSe from the Materials Project"], "adds_to_formation_energy_eV": 4.78}, "unpaired_electrons": {"+2": 0, "+1": 1, "0": 0, "-2": 0}}, "structure": {"cell": {"a": 7.416, "b": 12.844, "c": 7.414, "beta": 109.48}, "sites": [["Sr", "4i", 0.2543, 0, 0.7466], ["Sr", "8j", 0.2464, 0.3306, 0.7477], ["Se", "2a", 0, 0, 0], ["S", "2d", 0, 0.5, 0.5], ["S", "4g", 0, 0.3333, 0], ["S", "4h", 0, 0.1659, 0.5]], "relaxed_in": "r²SCAN+rVV10", "starting_structure": "a calculated one from the Alexandria database"}, "ground_state": {"method": "r²SCAN+rVV10", "program": "our DFT code", "energy_above_hull_meV_per_atom": 4, "magnetic_order": "none"}, "notes_on_the_results": {"notes": ["Aligned by the mean electrostatic potential, HSE06's valence-band top lies 0.38 eV below r²SCAN+rVV10's, and its conduction-band bottom 0.21 eV above r²SCAN+rVV10's, whose gap is 2.76 eV with the supercell's settings. Unless it is said below, a deep level stays put while those edges move, so its depth changes by that edge's shift.", "The level (0/−2) takes more than one electron at once (negative U), and there the charge −1 lies 0.33 eV higher with its hole self-trapped (and its self-interaction taken out).", "At a charge of −2, it has 6 Sr at 2.87 to 3.36 Å and 1 S at 3.06 Å, and one S atom has moved 2.6 Å away from it. At a charge of 0, it has 6 Sr at 3.05 to 3.10 Å, and one S atom has moved 3.9 Å away from it. At a charge of +1, with one unpaired electron and 69% of the atoms' spin on two S and one Se, it has 6 Sr at 3.05 to 3.23 Å and 1 S at 3.07 Å, and one S atom has moved 3.1 Å away from it. At a charge of +2, it has 2 S at 2.43 Å, 1 Se at 2.59 Å and 1 Sr at 2.78 Å, and one Sr atom has moved 0.9 Å away from it.", "These energies put the crystal 4 meV per atom above its competing phases of other formulas, which is within the functional's error, so it is taken as level with them, which narrows the chemical potentials' range or fixes them.", "The following capture's numbers are only for information, and aren't settled, since one of its two states is never stable. At a charge of −1 the defect can capture an electron from the conduction-band bottom, which frees 0.42 eV. Its luminescence isn't settled, since the defect has no clear centre, which the size correction needs for a change of charge with the atoms held, so these numbers are only for information. The atoms then move, and give 0.65 eV to phonons, which is more than that, so it gives off no light. Of that relaxation, 0.07 eV is the correction for the cell's size, mostly for the ions' polarisation beyond it. The motion and its forces are only those within the cell. By the forces that set off that motion, the phonons' mean energy is 29 meV, and so the Huang–Rhys factor is 23. The two states' parabolas cross 0.02 eV up, which is the classical barrier to capture without light. Any error in HSE06's gap passes into these energies. This capture is at the level (−1/−2), 2.93 eV above the valence-band top and 0.42 eV below the conduction-band bottom. That isn't among the levels above, since the state at a charge of −1 misses being stable by 0.33 eV where it comes nearest. In that state the hole traps itself. 39% of its orbital is on one S, with 33% on one Se and 7% on one Sr nearby. The S's 4 bonds to Sr, of 2.65 to 2.68 Å, change by between −0.01 and +0.21 Å. The S moves 0.39 Å relative to those neighbours. Stiff modes rule the phonons' mean energy, so the Huang–Rhys factor is a lower bound.", "That near the valence-band top, and at so high a charge, (+2/+1) may not lie in the gap at all, given the error of the correction for the cell's size. That near the conduction-band bottom, and at so high a charge, (0/−2) may not lie in the gap at all, given the error of the correction for the cell's size. At charges of +2, 0 and −2, 13 of the structures began with this Se exchanged with a nearby S. Low-lying results were relaxed at neighbouring charges too. The promising ones were relaxed with r²SCAN+rVV10 too, and were to count only where they lay over 0.05 eV below the best other structure. In VASP's runs with r²SCAN+rVV10, those led to a lower structure than the rest of the search did, by 0.37 eV at +1, 0.38 eV at 0 and 0.72 eV at −2. At +1, 0 and −2 this Se has taken the place of one S, and lies 0.04 to 0.42 Å from that site. So the defect is there really Se on S's site, with an interstitial S 3.06 to 3.89 Å away. At +1 that S has 1 S at 2.05 Å. At 0 that S is bonded to one of the host's S, at 2.09 Å. No barrier between the forms was calculated, so a higher one may persist, with other levels. Not every stable charge has that form, and a level between two forms holds only in equilibrium, since the atoms have to change places. At +2 a structure with this Se on S's site and one with it as an ordinary interstitial are about equally low, so which of them the defect takes is uncertain. The distortions that might trap a carrier at −2 were sought only on the Se and the atoms nearest it, which needn't include the displaced S. Once this Se has the site of one S, and that atom lies about 4.7 Å away or more, the two are taken as separate defects, and aren't counted here. Those may together cost less.", "Where this defect's charge is −1 or −2, an atom has left its site, or a carrier lies some way off, so the defect has no clear centre. The size correction's point charge is then put at whichever of several places, among the defect's parts, makes the correction largest. One point charge describes so extended a defect only roughly, so those energies and their levels are less sure.", "With the Fermi level at the valence-band top, the formation energy is 5.20 eV at a charge of −1. By these runs that charge is never stable.", "The level (+2/+1) lies inside r²SCAN's own valence band, and would leave the gap if it moved with that edge to HSE06's. The level (0/−2) lies inside r²SCAN's own conduction band, and would leave the gap if it moved with that edge to HSE06's. Each charge's spin was chosen at a k-point that splits degenerate levels, and in PBEsol unless another came close there, so a higher one may be the true one. Only its likeliest places were calculated, so a lower one may have been missed. Only the nearest neighbours are listed, so longer bonds may be left out. HSE06 often makes so wide a gap too narrow, by a few tenths of an eV or, in the widest, by over 2 eV, so levels may lie further from one edge or both than is given, and one just inside the true gap may be missed. The edges' error also passes into the formation energies of charged states, and of those with a shallow or localised carrier."], "on_the_method": {"known_error": "This sort of defect wasn't checked systematically, but donors' levels deeper than 0.1 eV were 0.4 eV from measured ones on average, and anion vacancies' 0.6 eV; formation energies were 0.5 eV off for Schottky and Frenkel pairs, nearly all in halides, and a like calculation of neutral oxygen vacancies was 0.8 eV off."}}, "run_times": {"this_property": ["Our DFT code, r²SCAN single point, 2 runs (12 atoms): 9 s (3×3×3 k-mesh) and 21 s (5×5×5 k-mesh) on 4 vCPUs (AMD EPYC).", "Our DFT code, r²SCAN single point with band energies (12 atoms, 3×3×3 k-mesh, bands at 77 k-points): 9 s on 16 vCPUs (AMD EPYC).", "Our DFT code, r²SCAN single point with band energies, 2 runs (12 atoms, 3×3×3 k-mesh): 11 s (bands at 17 k-points) and 13 s (bands at 18 k-points) on 4 vCPUs (AMD EPYC).", "Our DFT code, HSE06 single point with band energies, 2 runs (12 atoms, 3×3×3 k-mesh): 45 s (bands at 3 k-points) and 54 s (bands at 1 k-point) on 16 vCPUs (AMD EPYC).", "Our DFT code, r²SCAN single point with band energies (12 atoms, 4×4×4 k-mesh, bands at 4 k-points): 11 s on 4 vCPUs (AMD EPYC).", "Our DFT code, r²SCAN DFPT Γ-point phonons, permittivity and Born charges with their ground state (12 atoms, 3×3×3 k-mesh, further k-points of its own for the field's response): 36 s on 16 vCPUs (AMD EPYC).", "pydefect, finite-size charge corrections, 43 runs: 1 to 4 s each on 4 vCPUs, summing to 1.8 min.", "Its runs, timed or not, include those on the perfect crystal, and any on an element, but not those behind its hull of competing phases."]}}